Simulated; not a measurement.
{"formula": "NaClO4", "space_group": "Cmcm", "property": "electric field gradients and quadrupole couplings", "method": {"name": "r²SCAN", "program": "dft", "known_error": "In our tests on 74 crystals, 83 quadrupole couplings of various elements lay typically 10% from the measured ones, and within 25% four times in five, though small ones can be far off."}, "notes": ["The gradients are for atoms at rest. Vzz is the tensor's principal value of largest size. A coupling is the size of eQVzz/h, for the isotope's tabulated quadrupole moment Q (Stone, IAEA, INDC(NDS)-0833, 2021). A site's number counts its element's sites in the structure's order.", "The remaining notes are on the crystal's structure and ground state.", "The gap in r²SCAN is typically 20 to 30% too narrow, by our tests."], "structure": {"cell": {"a": 7.051, "b": 6.375, "c": 7.044}, "sites": [["Na", "4c", 0, 0.1571, 0.25], ["Cl", "4c", 0, 0.6605, 0.25], ["O", "8f", 0, 0.2057, 0.5842], ["O", "8g", 0.1664, 0.5274, 0.25]], "relaxed_in": "r²SCAN", "starting_structure": "a measured one from the Crystallography Open Database"}, "values": {"sites": {"Na": {"Vzz_1e21_V_per_m2": -0.36, "asymmetry": 0.65, "isotope": "23Na", "quadrupole_coupling_size_MHz": 0.912, "highest_NQR_line_MHz": 0.487}, "Cl": {"Vzz_1e21_V_per_m2": 0.69, "asymmetry": 0.58, "Vzz_axis": "along b", "isotope": "35Cl", "quadrupole_coupling_size_MHz": 1.36, "highest_NQR_line_MHz": 0.715}, "O1": {"Vzz_1e21_V_per_m2": 19.7, "asymmetry": 0.01, "isotope": "17O", "quadrupole_coupling_size_MHz": 12.2, "highest_NQR_line_MHz": 3.66}, "O2": {"Vzz_1e21_V_per_m2": 19.7, "asymmetry": 0.05, "isotope": "17O", "quadrupole_coupling_size_MHz": 12.2, "highest_NQR_line_MHz": 3.65}}}, "ground_state": {"method": "r²SCAN", "program": "dft", "energy_above_hull_meV_per_atom": 66, "magnetic_order": "none"}, "notes_on_the_results": {"notes": ["By Löwdin's projections, Cl's p orbital along the axis of Vzz holds 1.00 electrons, and the two across it 1.01 each on average. These counts move charge from anions to cations, so they compare only between sites with like neighbours, and to about 0.03 electron. In our tests an imbalance of under 0.2 electron followed the gradient poorly."]}, "run_times": {"this_property": ["r²SCAN single point with electric field gradients (12 atoms, 256 k-points): 7 s on 4 vCPUs (AMD EPYC).", "r²SCAN single point (12 atoms, 256 k-points): 15 s on 4 vCPUs (AMD EPYC).", "Together these used 88 vCPU-seconds."]}}